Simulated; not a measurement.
{"formula": "HgCdIn2I4", "space_group": "C2/m", "property": "refractive index and optical absorption", "method": {"name": "r²SCAN+rVV10 by independent particles, moved to HSE06's gap, without excitons, local fields, phonons or spin–orbit coupling", "program": "dft", "known_error": "In our tests on 54 crystals with direct gaps over 1.2 eV, it missed the refractive index measured below the gap by 3% on average, while Abbe numbers were about a quarter too high, and absorption near the edge was often only half the measured."}, "notes": ["If p, d or f levels of Hg and I form a band edge, spin–orbit coupling mixes them, which can brighten a weak or forbidden transition, though not one that parity forbids, and can shrink the spread between polarisations.", "The onsets share the error of HSE06's gap. In our tests on 31 oxides and halides of Zn, Cd, Ga, In, Ge, Sn or Sb, HSE06's gap was nearly always narrower than the measured one, by 0.55 eV on average.", "Coordinates of k are in the reciprocal axes of the conventional cell."], "caution": "Some of these results are doubtful; see the notes after them.", "values": {"refractive_index_at_long_wavelengths": 2.81, "electronic_permittivity": 7.91, "refractive_index_at_589_nm": 3.36, "refractive_index_at_589_nm_by_polarisation": {"at 16° from c": 2.94, "at 42° from a": 3.43, "along b": 3.67}, "birefringence_at_long_wavelengths": 0.223, "birefringence_at_589_nm": 0.726, "abbe_number": null, "onset_of_direct_absorption_at_1_per_μm_eV": 1.98, "onset_above_band_gap_eV": 0.75, "onset_of_direct_absorption_at_10_per_μm_eV": 2.56, "direct_absorption_at_589_nm_per_μm": 4.0, "efficiency_of_an_ideal_solar_cell_0.5_μm_thick_by_direct_absorption_percent": 13.5}, "structure": {"cell": {"a": 13.864, "b": 4.482, "c": 9.854, "beta": 115.26}, "sites": [["Hg", "2a", 0, 0, 0], ["Cd", "2d", 0, 0.5, 0.5], ["In", "4i", 0.3243, 0, 0.8061], ["I", "4i", 0.1218, 0, 0.439], ["I", "4i", 0.3454, 0, 0.1821]], "relaxed_in": "r²SCAN+rVV10", "starting_structure": "a calculated one from the Alexandria database"}, "ground_state": {"method": "r²SCAN+rVV10", "program": "dft", "energy_above_hull_meV_per_atom": 23, "magnetic_order": "none"}, "notes_on_the_results": {"notes": ["Every transition is moved up by 0.26 eV, which makes the least direct gap 1.86 eV, as in HSE06. The band gap in HSE06 is 1.22 eV, and without phonons nothing is absorbed between the two.", "The transition across r²SCAN+rVV10's least direct gap, at a point near k = (0.13, 0, −0.4), is weak: its Kane energy 2|p|²/m is 0.48 eV, as a mean over polarisations. The first transition at that point whose mean Kane energy is 1 eV or more lies 0.77 eV higher.", "Some polarisation reaches 1 per μm at 1.87 eV, and at 2.17 eV all of them do, a spread of 0.30 eV. The first polarisation lies at 3° from c and the last at 5° from a, 66° apart.", "Up to 9 eV, the mean ε₂, smoothed by 0.1 eV, has peaks of 11 at 3.1 eV and 9.4 at 4.9 eV.", "Light of 589 nm lies above the direct gap, so the index there is the real part of a complex one, which we haven't tested and which can change fast with the wavelength. The mean index rises by 0.5122 from 656 to 486 nm, for an Abbe number of 4.6, which doesn't count, since the crystal absorbs at or near those wavelengths.", "Sunlight (AM1.5G) offers 38.8 mA/cm² above the band gap of 1.22 eV, of which a film 500 nm thick on a mirror, with no reflection at its front, absorbs 16.2 by direct transitions. With only the radiative loss of a perfect absorber with that gap, a film's efficiency would be 13.5%. With so indirect a gap a real film also absorbs with a phonon's help, as silicon does, and could be far more efficient.", "Spin–orbit coupling, which is left out, narrows the band gap by 0.09 eV, but hardly changes the least direct one.", "The remaining notes are on the crystal's structure and ground state.", "At its size, the gap in r²SCAN+rVV10 is typically 20 to 40% too narrow, by our tests, and can be under half the real one."]}, "run_times": {"this_property": ["HSE06 single point with band energies (8 atoms, 54 k-points, bands at 5 k-points): 26 s on 16 vCPUs (Intel Xeon).", "r²SCAN+rVV10 single point with independent-particle optics (8 atoms, 81 k-points, 115 bands, k·p interpolation between the k-points): 70 s on 4 vCPUs (Intel Xeon).", "r²SCAN+rVV10 single point with independent-particle optics (8 atoms, 81 k-points, 1 k-point for the optics, 17 empty bands): 38 s on 4 vCPUs (Intel Xeon).", "Together these used 14 vCPU-minutes."]}}